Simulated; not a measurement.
{"formula": "Mg6PdAu3", "space_group": "P2_1/m", "property": "Bader charges", "method": {"name": "r²SCAN, with Bader's analysis of the density", "program": "our DFT code", "known_error": "In our tests on over 100 crystals, our DFT code's and VASP's mean charges of an element differed by 0.01 e in the median, and by about 0.3 e at most, in perchlorates, where our DFT code's match a calculation with all the electrons."}, "notes": ["Sites are numbered by element in the order of the structure's list, and are given only where an element's atoms differ by 0.05 e or more.", "A Bader charge is not an oxidation state: in a salt it's usually smaller, and in an alloy it also counts how the atoms share the space.", "Our own script averages the atoms' charges, and gives any maximum of the density on a bond between two like atoms of a non-metal or metalloid to those atoms.", "Electrons between the atoms, as in an electride, count as an atom's unless the density has a maximum there.", "The values leave out spin–orbit coupling."], "structure": {"cell": {"a": 7.939, "b": 4.683, "c": 10.085, "beta": 108.47}, "sites": [["Mg", "2e", 0.031, 0.25, 0.4136], ["Mg", "2e", 0.259, 0.25, 0.0001], ["Mg", "2e", 0.3539, 0.25, 0.3158], ["Mg", "2e", 0.4145, 0.25, 0.6183], ["Mg", "2e", 0.6551, 0.25, 0.1874], ["Mg", "2e", 0.8483, 0.25, 0.827], ["Pd", "2e", 0.5448, 0.25, 0.897], ["Au", "2e", 0.1298, 0.25, 0.7131], ["Au", "2e", 0.7255, 0.25, 0.5269], ["Au", "2e", 0.9702, 0.25, 0.1203]], "relaxed_in": "r²SCAN", "starting_structure": "a calculated one from the Alexandria database"}, "values": {"mean_charges_e": {"Mg": 1.55, "Pd": -2.58, "Au": -2.23}, "charges_of_unlike_sites_e": {"Mg1": 1.58, "Mg2": 1.57, "Mg3": 1.44, "Mg4": 1.54, "Mg5": 1.57, "Mg6": 1.57, "Au1": -1.86, "Au2": -2.73, "Au3": -2.09}, "mean_basin_volumes_Å3": {"Mg": 6.3, "Pd": 35.9, "Au": 34.7}}, "ground_state": {"method": "r²SCAN", "program": "our DFT code", "energy_above_hull_meV_per_atom": 43, "magnetic_order": "none"}, "run_times": {"this_property": ["Our DFT code, r²SCAN single point with Bader charges (20 atoms, 270 k-points): 49 s on 16 vCPUs (Intel Xeon)."]}}